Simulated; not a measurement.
{"material": "amorphous SiO₂/largely crystalline HfO₂ with an oxide layer of 50% Ce and 50% Sc", "family": "dipole layers between amorphous silica and largely crystalline hafnia", "design": {"dopant": "Sc", "codopant": "Ce", "share": 50}, "added_cations_1e14_per_cm2": {"Ce": 3.63, "Sc": 3.63}, "method": "Learned potentials made this structure. NEP89 quenched the two films, and PET-MAD relaxed them, and then, with every mass set to 25 u, melted the middle of the stack at 5000 K, held it at 3200 K for 4.5 ps, cooled it to 1400 K in 9 ps and then to 100 K, and relaxed it. r²SCAN at 500 eV (PAW, Γ point, dipole correction) then relaxed it for up to 12 steps, towards 0.12 eV/Å. Atoms tagged 0 stayed where the potentials put them, and those tagged 2 moved as one body. The undoped stacks' and crystalline oxides' values were calculated beforehand in the DFT code, with the same PAW files. A threshold shift is the vacuum step of a blank, which is the same stack with a layer of HfO₂, less this stack's.", "check_against_measurements": "This method missed its check: for six elements, differences between mean shifts were 0.32 V off, where 0.25 was allowed and predicting no change gives 0.44. That supports a large change's direction, and not its size. The other quantities are unchecked. No measured shift was compared for Ce. Measured with Sc alone, in other stacks: −0.05 V for a whole film of its oxide, with fixed charge taken out (Adachi et al., ECS Transactions 11(4), 157, 2007).", "limits": "There is no silicon channel, gate metal or fixed charge, and the layer was put at the interface by hand. The potentials have no explicit long-range electrostatics. PET-MAD's energies favour large dipoles more than r²SCAN's do, so it probably exaggerates differences between layers. The slab's free faces can set its gap. The melt's height is fixed by an assumed volume for each oxide, which the added thickness mostly repeats.", "note": "This is one small glass. Its step scatters from glass to glass by 0.6 to 1.2 V, depending on the layer, so only the mean of many is a prediction. A state's shares are as the DFT code divides it among the atoms, and another division would give other shares.", "zero_of_the_shifts": "The blank only adds HfO₂ to HfO₂, which should shift nothing, yet its vacuum step lies 0.26 ± 0.05 V from that of the stack with no layer, for an unknown cause. So the zero of these shifts is unsure by about that much, and those from the blank were mostly more negative than the measured ones.", "threshold_shift_of_all_cells_V": {"mean": -0.417, "standard_error": 0.062, "cells": 126, "mean_from_the_stack_with_no_layer": -0.152}, "r2SCAN": {"vacuum_step_hafnia_less_silica_eV": -1.715, "slab_gap_eV": 1.551, "highest_filled_state_shares": {"O": 0.94, "Si": 0.0, "Hf": 0.03, "Sc": 0.0, "Ce": 0.03}, "lowest_empty_state_shares": {"O": 0.04, "Si": 0.0, "Hf": 0.0, "Sc": 0.0, "Ce": 0.96}, "threshold_shift_V": 0.319, "largest_force_left_eV_per_angstrom": 0.12, "dopants": {"Ce": {"effective_coordination_number": 5.97, "oxygen_bond_angstrom": 2.279, "share_of_its_oxygens_on_Si": 0.44, "share_of_its_oxygens_on_Hf": 0.61}, "Sc": {"effective_coordination_number": 4.3, "oxygen_bond_angstrom": 2.045, "share_of_its_oxygens_on_Si": 0.73, "share_of_its_oxygens_on_Hf": 0.27}}, "Si_O_Si_bridges": 40, "oxygens_on_one_Si": 16, "O_O_bonds": 0}, "structure_from_the_learned_potentials": {"cell_angstrom": [10.5, 10.5, 29.0], "elements": "O O Si O Si O O O O O Si Si O O O O O O O Si O O Si O O O O O Si O O O O Si O Si O Si O O Si O O O Si O O O Si O Si Si Si Si Si O O O O O O O O O Si Si Si Si O Si O Si O O O Hf O O O O O O O Hf Hf O O O O O Hf Hf O O O O O O Hf Hf O O Hf O Hf O O Hf Hf O Hf Hf O O Hf O Hf O O Hf O O O O O O Hf O Hf O O Hf O O O Hf O Hf Hf O O Hf Hf O O O O O O O Sc O O Ce Ce O Sc O O Sc Ce O Ce O O Sc", "tags": "1110110010000111110001001100101010111010100110110100000000110000011111112122121211122221112122111121111112211221122212222121222211221112112221121111111111111111111111", "positions_angstrom": [[8.708, 10.258, 14.416], [10.059, 4.053, 8.89], [1.193, 0.684, 9.13], [2.556, 7.418, 8.606], [0.652, 2.246, 14.832], [9.01, 2.392, 10.565], [2.048, 0.667, 7.779], [3.734, 3.728, 5.846], [1.314, 9.646, 9.685], [0.396, 8.59, 7.562], [4.088, 7.032, 8.256], [5.14, 9.681, 6.727], [4.251, 5.845, 7.168], [3.887, 10.203, 16.553], [7.398, 2.392, 16.387], [7.197, 7.581, 14.168], [0.386, 7.28, 9.988], [0.528, 5.314, 16.562], [7.866, 5.01, 7.457], [4.957, 4.532, 6.53], [5.914, 10.472, 7.928], [8.071, 0.043, 9.441], [1.022, 4.642, 8.419], [4.654, 8.32, 7.466], [6.818, 1.723, 13.941], [6.169, 8.955, 9.968], [7.579, 8.41, 7.757], [7.849, 2.363, 8.196], [9.094, 4.006, 10.188], [9.134, 9.117, 5.685], [0.7, 1.289, 16.174], [1.551, 3.405, 7.508], [7.527, 4.336, 9.8], [1.189, 8.236, 8.91], [6.303, 10.07, 15.347], [0.69, 5.951, 10.901], [4.138, 8.458, 11.618], [7.139, 3.821, 8.276], [4.806, 2.574, 15.507], [9.204, 5.132, 5.314], [3.565, 9.592, 12.638], [6.347, 9.361, 5.651], [3.873, 10.435, 6.054], [1.681, 5.09, 9.831], [4.862, 9.36, 15.559], [7.524, 7.031, 5.57], [6.504, 7.243, 11.775], [10.212, 1.082, 8.614], [2.306, 0.413, 6.196], [1.697, 1.613, 10.33], [7.704, 5.474, 5.908], [7.001, 9.549, 8.752], [0.225, 5.644, 5.701], [2.143, 3.384, 5.966], [7.676, 8.526, 6.132], [5.615, 3.677, 7.747], [6.231, 4.824, 5.502], [2.024, 1.841, 5.462], [4.838, 6.755, 9.67], [3.95, 9.168, 14.189], [0.423, 7.21, 5.245], [0.58, 5.734, 7.295], [1.295, 9.807, 5.53], [1.266, 4.502, 5.137], [0.193, 8.676, 5.97], [5.374, 7.833, 10.773], [7.443, 8.242, 12.684], [8.777, 1.479, 9.212], [9.808, 5.061, 11.196], [7.16, 0.157, 14.062], [5.114, 7.852, 16.116], [6.367, 2.739, 15.153], [9.225, 6.852, 22.029], [0.414, 8.6, 14.584], [7.475, 9.605, 23.802], [5.728, 8.316, 23.422], [3.955, 10.377, 20.064], [2.23, 4.332, 21.839], [0.26, 8.171, 19.7], [3.979, 1.922, 23.861], [7.483, 6.398, 16.528], [7.525, 0.28, 20.187], [5.879, 0.258, 18.258], [9.232, 3.073, 23.427], [0.477, 0.488, 22.328], [5.733, 4.324, 21.842], [0.481, 1.922, 23.856], [2.535, 5.336, 18.115], [7.555, 3.021, 19.752], [7.407, 5.453, 20.197], [9.226, 8.317, 23.421], [9.117, 9.432, 19.624], [3.972, 9.606, 23.797], [7.476, 7.164, 23.849], [3.898, 2.684, 20.053], [0.578, 2.954, 19.78], [3.993, 5.316, 20.264], [8.145, 8.569, 17.872], [7.477, 5.733, 22.322], [7.43, 1.665, 18.282], [7.534, 8.183, 20.177], [6.79, 4.292, 14.812], [5.914, 9.443, 19.778], [9.402, 3.078, 17.932], [1.937, 9.347, 19.792], [3.974, 7.166, 23.848], [3.977, 4.361, 23.794], [2.386, 4.036, 19.715], [0.441, 1.588, 18.273], [0.473, 9.607, 23.793], [3.976, 5.735, 22.322], [7.226, 6.8, 18.629], [0.106, 8.186, 17.106], [7.481, 1.92, 23.863], [3.978, 0.488, 22.334], [0.479, 4.363, 23.79], [4.027, 6.688, 17.547], [5.731, 9.575, 21.844], [2.228, 6.854, 22.024], [5.732, 3.07, 23.429], [2.23, 1.602, 22.04], [9.884, 3.253, 14.826], [5.727, 6.848, 22.032], [0.4, 0.231, 20.166], [2.225, 9.578, 21.839], [9.229, 4.327, 21.839], [2.23, 3.074, 23.425], [5.73, 1.599, 22.047], [4.036, 1.295, 18.471], [1.34, 6.208, 12.35], [9.228, 1.603, 22.043], [7.479, 0.485, 22.336], [0.627, 5.466, 20.076], [5.652, 5.44, 18.195], [2.53, 2.666, 17.859], [2.226, 8.318, 23.418], [3.995, 0.623, 12.363], [5.639, 4.089, 19.724], [0.476, 5.737, 22.317], [7.482, 4.361, 23.797], [9.221, 9.578, 21.842], [9.303, 4.211, 19.701], [0.771, 6.56, 18.254], [0.478, 7.167, 23.844], [9.198, 5.791, 18.39], [2.005, 0.153, 18.254], [4.239, 5.402, 15.869], [8.992, 8.462, 12.327], [0.629, 1.274, 13.506], [1.964, 3.248, 14.716], [6.05, 6.148, 15.152], [2.424, 7.322, 15.964], [5.342, 7.838, 18.767], [1.781, 9.32, 16.238], [8.755, 8.262, 15.793], [9.214, 0.487, 18.203], [2.2, 1.351, 12.172], [6.743, 9.75, 12.769], [2.53, 7.927, 18.457], [10.358, 9.721, 13.088], [8.913, 4.516, 16.174], [9.521, 6.274, 14.765], [1.063, 6.183, 14.554], [1.923, 9.757, 12.494], [5.513, 2.687, 18.226], [3.314, 3.649, 16.151]]}, "structure_after_r2SCAN": {"cell_angstrom": [10.5, 10.5, 29.0], "elements": "O O Si O Si O O O O O Si Si O O O O O O O Si O O Si O O O O O Si O O O O Si O Si O Si O O Si O O O Si O O O Si O Si Si Si Si Si O O O O O O O O O Si Si Si Si O Si O Si O O O Hf O O O O O O O Hf Hf O O O O O Hf Hf O O O O O O Hf Hf O O Hf O Hf O O Hf Hf O Hf Hf O O Hf O Hf O O Hf O O O O O O Hf O Hf O O Hf O O O Hf O Hf Hf O O Hf Hf O O O O O O O Sc O O Ce Ce O Sc O O Sc Ce O Ce O O Sc", "tags": "1110110010000111110001001100101010111010100110110100000000110000011111112122121211122221112122111121111112211221122212222121222211221112112221121111111111111111111111", "positions_angstrom": [[8.946, 9.706, 14.337], [10.059, 4.063, 8.897], [1.243, 0.687, 9.169], [2.556, 7.418, 8.606], [0.833, 1.629, 14.628], [8.987, 2.407, 10.578], [2.048, 0.667, 7.779], [3.734, 3.728, 5.846], [1.304, 9.634, 9.708], [0.396, 8.59, 7.562], [4.088, 7.032, 8.256], [5.14, 9.681, 6.727], [4.251, 5.845, 7.168], [4.167, 9.671, 16.538], [7.678, 1.857, 16.244], [7.362, 7.017, 13.98], [0.393, 7.269, 9.985], [0.819, 4.762, 16.34], [7.866, 5.01, 7.457], [4.957, 4.532, 6.53], [5.914, 10.472, 7.928], [8.073, 0.044, 9.439], [1.022, 4.642, 8.419], [4.654, 8.32, 7.466], [7.086, 1.195, 13.805], [6.203, 8.879, 9.957], [7.579, 8.41, 7.757], [7.849, 2.363, 8.196], [9.087, 4.009, 10.189], [9.134, 9.117, 5.685], [0.922, 0.686, 15.974], [1.551, 3.405, 7.508], [7.524, 4.344, 9.797], [1.189, 8.236, 8.91], [6.553, 9.541, 15.245], [0.706, 5.922, 10.86], [4.372, 8.104, 11.676], [7.139, 3.821, 8.276], [5.081, 2.015, 15.384], [9.204, 5.132, 5.314], [3.772, 9.266, 12.618], [6.347, 9.361, 5.651], [3.873, 10.435, 6.054], [1.706, 5.082, 9.809], [5.112, 8.849, 15.49], [7.524, 7.031, 5.57], [6.741, 6.897, 11.498], [10.252, 1.112, 8.703], [2.306, 0.413, 6.196], [1.834, 1.537, 10.396], [7.704, 5.474, 5.908], [7.001, 9.549, 8.752], [0.225, 5.644, 5.701], [2.143, 3.384, 5.966], [7.676, 8.526, 6.132], [5.615, 3.677, 7.747], [6.231, 4.824, 5.502], [2.024, 1.841, 5.462], [4.905, 6.634, 9.584], [4.114, 8.831, 14.179], [0.423, 7.21, 5.245], [0.58, 5.734, 7.295], [1.295, 9.807, 5.53], [1.266, 4.502, 5.137], [0.193, 8.676, 5.97], [5.551, 7.624, 10.687], [7.664, 7.74, 12.54], [8.78, 1.486, 9.228], [9.836, 5.043, 11.202], [7.418, -0.368, 13.964], [5.336, 7.308, 15.951], [6.639, 2.204, 15.019], [9.471, 6.17, 21.861], [0.656, 8.107, 14.444], [7.721, 8.922, 23.634], [5.974, 7.633, 23.255], [4.191, 9.738, 19.863], [2.476, 3.65, 21.671], [0.497, 7.55, 19.501], [4.225, 1.24, 23.693], [7.685, 5.847, 16.367], [7.774, -0.362, 20.023], [6.167, -0.369, 18.094], [9.478, 2.391, 23.259], [0.723, -0.194, 22.16], [5.979, 3.641, 21.674], [0.727, 1.24, 23.688], [2.77, 4.729, 17.936], [7.833, 2.388, 19.565], [7.658, 4.804, 20.017], [9.472, 7.634, 23.253], [9.362, 8.81, 19.47], [4.218, 8.924, 23.629], [7.722, 6.482, 23.681], [4.136, 2.06, 19.866], [0.844, 2.316, 19.626], [4.241, 4.683, 20.087], [8.41, 7.961, 17.731], [7.723, 5.05, 22.155], [7.688, 1.038, 18.11], [7.772, 7.542, 20.01], [7.049, 3.754, 14.672], [6.159, 8.809, 19.607], [9.704, 2.503, 17.751], [2.182, 8.731, 19.62], [4.22, 6.484, 23.681], [4.223, 3.679, 23.626], [2.644, 3.409, 19.536], [0.673, 0.993, 18.113], [0.719, 8.925, 23.625], [4.222, 5.053, 22.155], [7.466, 6.172, 18.471], [0.374, 7.557, 16.883], [7.727, 1.238, 23.696], [4.224, -0.194, 22.167], [0.725, 3.68, 23.622], [4.262, 6.084, 17.386], [5.977, 8.892, 21.676], [2.474, 6.172, 21.857], [5.978, 2.388, 23.261], [2.476, 0.92, 21.872], [10.202, 2.771, 14.679], [5.973, 6.166, 21.864], [0.636, -0.409, 20.011], [2.471, 8.896, 21.671], [9.475, 3.645, 21.671], [2.476, 2.392, 23.257], [5.976, 0.917, 21.879], [4.31, 0.672, 18.268], [1.463, 6.105, 12.272], [9.474, 0.92, 21.875], [7.725, -0.197, 22.168], [0.869, 4.833, 19.898], [5.896, 4.809, 18.018], [2.795, 2.052, 17.636], [2.472, 7.636, 23.25], [4.183, 0.292, 12.333], [5.892, 3.456, 19.55], [0.722, 5.055, 22.149], [7.728, 3.678, 23.629], [9.467, 8.895, 21.674], [9.562, 3.59, 19.523], [1.021, 5.965, 18.098], [0.724, 6.484, 23.677], [9.438, 5.178, 18.197], [2.185, -0.479, 18.061], [4.439, 4.82, 15.678], [9.226, 7.925, 12.245], [0.628, 0.722, 13.293], [2.284, 2.384, 14.352], [6.259, 5.595, 14.979], [2.71, 6.84, 15.792], [5.59, 7.22, 18.582], [2.026, 8.838, 16.058], [8.968, 7.705, 15.641], [9.471, -0.126, 18.033], [2.39, 1.07, 12.211], [6.999, 9.258, 12.664], [2.782, 7.289, 18.335], [10.6, 9.214, 12.905], [9.158, 3.984, 16.023], [9.705, 5.791, 14.671], [1.273, 5.819, 14.424], [2.149, 9.382, 12.473], [5.786, 2.05, 18.074], [3.523, 3.039, 15.909]]}, "run_times": ["melt and quench of 2 cells with the learned potential PET-MAD, 64 runs (166 atoms): 2,159 to 4,455 s each on 4 vCPUs (AMD EPYC, Intel Xeon).", "r²SCAN relaxation, 127 runs (166 atoms): 387 to 5,953 s each on 16 vCPUs (AMD EPYC, Intel Xeon).", "HSE06 single point, 4 runs (166 atoms): 468 to 1,099 s each on 16 vCPUs (AMD EPYC, Intel Xeon)."]}